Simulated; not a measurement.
{"formula": "LiNdOSe", "space_group": "P4/nmm", "property": "refractive index and optical absorption", "method": {"name": "r²SCAN by independent particles, moved to HSE06's gap, without excitons, local fields, phonons or spin–orbit coupling", "program": "our DFT code", "known_error": "We have no test with 4f electrons held in the core, and in our tests on 54 other crystals with direct gaps over 1.2 eV, it missed the refractive index measured below the gap by 3% on average."}, "notes": ["The 4f electrons of Nd are held in the core, so every transition from or to them is missing, and the real crystal can absorb light below these onsets.", "The onsets share the error of HSE06's gap. In our tests on six semiconductors with 4f electrons in the core, HSE06's gap was narrower than the measured one, mostly an edge of absorption, by 0.35 eV on average and by up to 0.6.", "The remaining notes are on the crystal's structure and ground state.", "Nd is calculated as trivalent, with its 4f electrons held in the core, so their moment and levels are left out. Its PAW file is pslibrary's, regenerated with an added f projector that was set by agreement with VASP.", "The gap in r²SCAN is usually too narrow, but the 4f levels that are left out, above all Pr's and Tb's, can really lie inside a wide gap, and make the real one narrower still."], "values": {"refractive_index_at_long_wavelengths": 2.25, "electronic_permittivity": 5.04, "refractive_index_at_589_nm": 2.34, "refractive_index_at_589_nm_by_polarisation": {"across c": 2.37, "along c": 2.27}, "birefringence_at_long_wavelengths": 0.088, "birefringence_at_589_nm": 0.101, "abbe_number": 19, "onset_of_direct_absorption_at_1_per_μm_eV": 4.37, "onset_above_band_gap_eV": 0.8, "onset_of_direct_absorption_at_10_per_μm_eV": 4.58, "direct_absorption_at_589_nm_per_μm": 0, "efficiency_of_an_ideal_solar_cell_0.5_μm_thick_by_direct_absorption_percent": 0.0}, "structure": {"origin_choice": 2, "cell": {"a": 4.026, "c": 9.035}, "sites": [["Li", "2a", 0.75, 0.25, 0], ["Nd", "2c", 0.25, 0.25, 0.3689], ["O", "2b", 0.75, 0.25, 0.5], ["Se", "2c", 0.25, 0.25, 0.8271]], "relaxed_in": "r²SCAN", "starting_structure": "a calculated one, made by putting other elements into a structure from the Materials Project or the Crystallography Open Database and relaxing it with the learned potential PET-OMat"}, "ground_state": {"method": "r²SCAN", "program": "our DFT code", "energy_above_hull_meV_per_atom": 0, "magnetic_order_without_4f_moments": "none"}, "notes_on_the_results": {"notes": ["Every transition is moved up by 0.36 eV, which makes the least direct gap 3.57 eV, as in HSE06. That is also its band gap.", "The transition across r²SCAN's least direct gap, at Γ, is forbidden or nearly so: its Kane energy 2|p|²/m is under 0.01 eV. The first transition at that point whose mean Kane energy is 1 eV or more lies 0.84 eV higher.", "Direct absorption that is under 1 per μm, but can still matter in a thick piece, begins at the least direct gap of 3.57 eV.", "Some polarisation reaches 1 per μm at 4.37 eV, and at 4.54 eV all of them do, a spread of 0.17 eV. By axis, it is first reached at 4.37 eV across c and 4.54 eV along c.", "Up to 11 eV, the mean ε₂, smoothed by 0.1 eV, has peaks of 7.6 at 6.1 eV and 8.7 at 7.2 eV."]}, "run_times": {"this_property": ["Our DFT code, HSE06 single point with band energies (8 atoms, 36 k-points, bands at 4 k-points): 23 s on 16 vCPUs (Intel Xeon).", "Our DFT code, r²SCAN single point with independent-particle optics (8 atoms, 100 k-points, 50-point k-mesh for the optics, 76 bands, k·p interpolation between the k-points): 45 s on 4 vCPUs (Intel Xeon).", "Our DFT code, r²SCAN single point with independent-particle optics (8 atoms, 100 k-points, 1 k-point for the optics, 25 empty bands): 9 s on 4 vCPUs (Intel Xeon).", "Together these used 9.7 vCPU-minutes."]}}